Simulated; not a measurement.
{"series": "Mo in the voids of amorphous compounds that are half Ta", "what_changes": "the other half", "about": "These values are gathered from the members' own records, and the series may have further members that aren't given here. A pair of members is compared in the methods that have both. The methods disagree on it if two put it in opposite orders, each by more than any stated margin, and it's otherwise too close to tell if one is within that margin. Signs are counted likewise. A percentage is null where the mean size is within the margin. Agreement between methods doesn't show that they're right.", "quantities": [{"quantity": "the mean solution energy of an extra atom that was put into a void, against its element, in eV", "methods_and_checks": ["Plane-wave PAW DFT, on paths that a learned potential proposed, in cells of 100 to 120 atoms that learned potentials quenched. The other methods are single points on them, and PBEsol's and RPBE's are scaled to their own volumes. This missed its check. It rests on three loose measurements of Cu's activation energy, with a mark of 25% on average. The last probably includes the energy of solution, and our mean top over the element is 58% under it. We found no value that we could use for amorphous Ta–N, Ta–Si–N, Ti–Si–N, W–N or a carbide. In 32 scored cases in metallic glasses the same barrier was on average 53% off, and too low in all. So these single hops' barriers and rates shouldn't be taken for those of long-range diffusion. No solution energy was checked. Sites differ, so in nitrides and carbides a case's mean solution energy has a standard error of about 0.24 eV (34% of its typical size), and its mean barrier one of 0.23 eV (18%). In other hosts those are 0.16 eV (26%) and 0.18 eV (16%)."], "members": [{"member": "amorphous TaC", "note": "In 1 of 6 places it took a host atom's site. Its record has doubts on 4 of 6 places.", "PBEsol": -1.11}, {"member": "amorphous Ta₅₀C₂₅N₂₅", "note": "Its record has doubts on 2 of 6 places.", "r²SCAN": 0.26, "PBEsol": -0.13, "RPBE": 0.28}, {"member": "amorphous TaN", "note": "Its record has doubts on 2 of 6 places.", "r²SCAN": 0.95, "PBEsol": 0.51, "RPBE": 0.99}, {"member": "amorphous Ta₅₀N₃₂O₁₈", "note": "In 1 of 6 places it took a host atom's site. Its record has doubts on 3 of 6 places.", "PBEsol": 0.71, "RPBE": 1.23}]}, {"quantity": "the mean barrier of the lowest single hop that was found from where it came to rest, in eV", "methods_and_checks": ["Plane-wave PAW DFT, on paths that a learned potential proposed, in cells of 100 to 120 atoms that learned potentials quenched. The other methods are single points on them, and PBEsol's and RPBE's are scaled to their own volumes. This missed its check. It rests on three loose measurements of Cu's activation energy, with a mark of 25% on average. The last probably includes the energy of solution, and our mean top over the element is 58% under it. We found no value that we could use for amorphous Ta–N, Ta–Si–N, Ti–Si–N, W–N or a carbide. In 32 scored cases in metallic glasses the same barrier was on average 53% off, and too low in all. So these single hops' barriers and rates shouldn't be taken for those of long-range diffusion. No solution energy was checked. Sites differ, so in nitrides and carbides a case's mean solution energy has a standard error of about 0.24 eV (34% of its typical size), and its mean barrier one of 0.23 eV (18%). In other hosts those are 0.16 eV (26%) and 0.18 eV (16%)."], "members": [{"member": "amorphous TaC", "note": "In 1 of 6 places it took a host atom's site. Its record has doubts on 4 of 6 places.", "r²SCAN": 1.98, "PBEsol": 1.93, "RPBE": 1.86}, {"member": "amorphous Ta₅₀C₂₅N₂₅", "note": "Its record has doubts on 2 of 6 places.", "r²SCAN": 2.21, "PBEsol": 2.1, "RPBE": 2.0}, {"member": "amorphous TaN", "note": "Its record has doubts on 2 of 6 places.", "r²SCAN": 1.87, "PBEsol": 1.92, "RPBE": 1.72}, {"member": "amorphous Ta₅₀N₃₂O₁₈", "note": "In 1 of 6 places it took a host atom's site. Its record has doubts on 3 of 6 places.", "r²SCAN": 1.62, "PBEsol": 1.55, "RPBE": 1.62}], "agreement": {"margin": 0.05, "all methods": {"on_each_member's_sign": {"agree": 4, "disagree": 0}, "on_each_pair's_order": {"agree": 5, "disagree": 0, "too_close_to_tell": 1}}, "PBEsol against r²SCAN": {"on_each_member's_sign": {"agree": 4, "disagree": 0}, "on_each_pair's_order": {"agree": 5, "disagree": 0, "too_close_to_tell": 1}, "mean_difference": -0.045, "mean_absolute_difference_as_percent_of_the_mean_size": 3.6, "mean_absolute_difference_in_changes_between_members_as_percent_of_their_mean_size": 26.6}, "RPBE against r²SCAN": {"on_each_member's_sign": {"agree": 4, "disagree": 0}, "on_each_pair's_order": {"agree": 6, "disagree": 0}, "mean_difference": -0.12, "mean_absolute_difference_as_percent_of_the_mean_size": 6.2, "mean_absolute_difference_in_changes_between_members_as_percent_of_their_mean_size": 35.1}}}, {"quantity": "the mean energy at that hop's top, against the guest's element, in eV", "methods_and_checks": ["Plane-wave PAW DFT, on paths that a learned potential proposed, in cells of 100 to 120 atoms that learned potentials quenched. The other methods are single points on them, and PBEsol's and RPBE's are scaled to their own volumes. This missed its check. It rests on three loose measurements of Cu's activation energy, with a mark of 25% on average. The last probably includes the energy of solution, and our mean top over the element is 58% under it. We found no value that we could use for amorphous Ta–N, Ta–Si–N, Ti–Si–N, W–N or a carbide. In 32 scored cases in metallic glasses the same barrier was on average 53% off, and too low in all. So these single hops' barriers and rates shouldn't be taken for those of long-range diffusion. No solution energy was checked. Sites differ, so in nitrides and carbides a case's mean solution energy has a standard error of about 0.24 eV (34% of its typical size), and its mean barrier one of 0.23 eV (18%). In other hosts those are 0.16 eV (26%) and 0.18 eV (16%)."], "members": [{"member": "amorphous TaC", "note": "In 1 of 6 places it took a host atom's site. Its record has doubts on 4 of 6 places.", "PBEsol": 0.82, "RPBE": 1.22}, {"member": "amorphous Ta₅₀C₂₅N₂₅", "note": "Its record has doubts on 2 of 6 places.", "r²SCAN": 2.47, "PBEsol": 1.96, "RPBE": 2.27}, {"member": "amorphous TaN", "note": "Its record has doubts on 2 of 6 places.", "r²SCAN": 2.82, "PBEsol": 2.43, "RPBE": 2.71}, {"member": "amorphous Ta₅₀N₃₂O₁₈", "note": "In 1 of 6 places it took a host atom's site. Its record has doubts on 3 of 6 places.", "r²SCAN": 2.55, "PBEsol": 2.26, "RPBE": 2.85}]}]}